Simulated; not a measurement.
{"formula": "Ba8Ga7", "space_group": "P2_13", "property": "magnetic ground state among collinear orders", "method": {"name": "r²SCAN", "program": "dft", "known_error": "On insulators without a U in our tests, it told rightly whether a magnet has a net moment or is an antiferromagnet in 124 of 135, missed measured ordered moments by 0.4 μB on average, and gave an order to 9 of 22 that really have none. Its competing phases and elements may have used any of our builds. Put on one zero, their energies agreed within 0.13 meV per atom in nine of ten, but about one magnetic run in fifty ended in another state."}, "notes": ["The moments are spins alone, and a site's is that within a sphere whose radius is about 0.4 of its atom's shortest bond.", "A label such as Ba2 counts that element's sites, in the structure's order."], "caution": "Some of these results are doubtful; see the notes after them.", "values": {"magnetic_order": "antiferromagnetic", "kind_of_order_is_decided_in_this_method": true, "net_moment_μB_per_formula_unit": 0.0, "site_moments_μB": {"Ba2": [0.06, -0.06], "Ba3": [0.07, -0.07, 0.02, -0.02], "Ba4": [0.05, -0.05, 0.02, -0.02], "Ga2": [0.06, -0.06]}, "list_of_orders": [{"order": "the ground state's order", "energy_meV_per_magnetic_atom": -5.7}, {"order": "parallel spins", "energy_meV_per_magnetic_atom": -0.2}, {"order": "no moments", "energy_meV_per_magnetic_atom": 19.4}]}, "structure": {"cell": {"a": 13.018}, "sites": [["Ba", "4a", 0.0615, 0.0615, 0.0615], ["Ba", "4a", 0.4377, 0.4377, 0.4377], ["Ba", "12b", 0.0455, 0.7503, 0.1938], ["Ba", "12b", 0.0459, 0.7698, 0.6891], ["Ga", "4a", 0.8191, 0.8191, 0.8191], ["Ga", "12b", 0.0067, 0.832, 0.4385], ["Ga", "12b", 0.0119, 0.326, 0.5567]], "relaxed_in": "r²SCAN", "starting_structure": "a calculated one from the Materials Project"}, "ground_state": {"method": "r²SCAN", "program": "dft", "energy_above_hull_meV_per_atom": 0}, "notes_on_the_results": {"notes": ["By their coarse meshes of k-points, the list's energies can be several meV off.", "Spins are parallel out to 4.16 Å, and opposed in all of the Ba2–Ba4 pairs at 4.22 Å and in none of the Ba3–Ba4 pairs at 4.31 Å.", "This is the lowest state found from 11 collinear starts. The list's distances and energies, per magnetic atom, are from rougher runs with fewer k-points, on the structure relaxed from parallel spins. With the two compared states relaxed and with the full k-points, this state lies 6.4 meV per magnetic atom below the state that is the list's zero. Most of the moment lies outside the spheres of the atoms that count as magnetic, so these energies aren't couplings between those atoms' spins. The atoms that count as magnetic here are half of the Ba and 3/7 of the Ga.", "In its magnetic order, a distortion shifts atoms by up to 0.04 Å, which is averaged out in the structure that is given.", "In r²SCAN, a gap as narrow as this crystal's is often half the real one, or less."]}}